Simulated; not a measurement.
{"formula": "Y3SbSe", "space_group": "Pnma", "property": "Bader charges", "method": {"name": "r²SCAN+rVV10, with Bader's analysis of the density", "program": "our DFT code", "known_error": "In our tests on over 100 crystals, our DFT code's and VASP's mean charges of an element differed by 0.01 e in the median, and by about 0.3 e at most, in perchlorates, where our DFT code's match a calculation with all the electrons."}, "notes": ["Sites are numbered by element in the order of the structure's list, and are given only where an element's atoms differ by 0.05 e or more.", "A Bader charge is not an oxidation state: in a salt it's usually smaller, and in an alloy it also counts how the atoms share the space.", "Our own script averages the atoms' charges, and gives any maximum of the density on a bond between two like atoms of a non-metal or metalloid to those atoms.", "Electrons between the atoms, as in an electride, count as an atom's unless the density has a maximum there.", "The values leave out spin–orbit coupling.", "The remaining notes are on the crystal's structure and ground state.", "r²SCAN+rVV10 can give a metal moments that are too large, or that the real one lacks, and can choose the wrong order."], "caution": "The crystal's structure or ground state is in some doubt; see the notes after the results.", "structure": {"cell": {"a": 8.671, "b": 4.135, "c": 14.852}, "sites": [["Y", "4c", 0.0306, 0.25, 0.1153], ["Y", "4c", 0.1556, 0.25, 0.524], ["Y", "4c", 0.3032, 0.25, 0.7789], ["Sb", "4c", 0.424, 0.25, 0.1788], ["Se", "4c", 0.1667, 0.25, 0.9459]], "relaxed_in": "r²SCAN+rVV10", "starting_structure": "a calculated one from the Alexandria database"}, "values": {"mean_charges_e": {"Y": 1.28, "Sb": -2.1, "Se": -1.74}, "charges_of_unlike_sites_e": {"Y1": 1.37, "Y2": 1.26, "Y3": 1.22}, "mean_basin_volumes_Å3": {"Y": 20.0, "Sb": 42.6, "Se": 30.5}}, "ground_state": {"method": "r²SCAN+rVV10", "program": "our DFT code", "energy_above_hull_meV_per_atom": 44, "magnetic_order": "antiferromagnetic", "kind_of_order_is_decided_in_this_method": false}, "notes_on_the_results": {"notes": ["The remaining notes are on the crystal's structure and ground state.", "The magnetic order is undecided, since the lowest states are too close to rank with confidence."]}, "run_times": {"this_property": ["Our DFT code, r²SCAN+rVV10 single point with Bader charges (20 atoms, 180 k-points, spin-polarised): 4.3 min on 16 vCPUs (Intel Xeon)."]}}